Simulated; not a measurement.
{"formula": "KTl2IrBr8", "space_group": "P2/m", "property": "Bader charges", "method": {"name": "r²SCAN+rVV10, with Bader's analysis of the density", "program": "our DFT code", "known_error": "In our tests on over 100 crystals, our DFT code's and VASP's mean charges of an element differed by 0.01 e in the median, and by about 0.3 e at most, in perchlorates, where our DFT code's match a calculation with all the electrons."}, "notes": ["Sites are numbered by element in the order of the structure's list, and are given only where an element's atoms differ by 0.05 e or more.", "A Bader charge is not an oxidation state: in a salt it's usually smaller, and in an alloy it also counts how the atoms share the space.", "Our own script averages the atoms' charges, and gives any maximum of the density on a bond between two like atoms of a non-metal or metalloid to those atoms.", "Electrons between the atoms, as in an electride, count as an atom's unless the density has a maximum there.", "The values leave out spin–orbit coupling."], "caution": "The crystal's structure or ground state is in some doubt; see the notes after the results.", "values": {"mean_charges_e": {"K": 0.85, "Tl": 0.8, "Ir": 0.77, "Br": -0.4}, "charges_of_unlike_sites_e": {"Br1": -0.55, "Br2": -0.3, "Br3": -0.38}, "mean_basin_volumes_Å3": {"K": 22.3, "Tl": 26.9, "Ir": 16.1, "Br": 35.2}}, "structure": {"cell": {"a": 6.127, "b": 9.093, "c": 7.239, "beta": 111.75}, "sites": [["K", "1a", 0, 0, 0], ["Tl", "2k", 0, 0.2495, 0.5], ["Ir", "1b", 0, 0.5, 0], ["Br", "2m", 0.3062, 0, 0.706], ["Br", "2n", 0.2444, 0.5, 0.7959], ["Br", "4o", 0.2568, 0.307, 0.2185]], "relaxed_in": "r²SCAN+rVV10", "starting_structure": "a calculated one from the Alexandria database"}, "ground_state": {"method": "r²SCAN+rVV10", "program": "our DFT code", "energy_above_hull_meV_per_atom": 68, "magnetic_order": "none"}, "notes_on_the_results": {"notes": ["The remaining notes are on the crystal's structure and ground state.", "The crystal's strongest bonds, judged by their lengths, formed layers before its relaxation, and now form a three-dimensional network.", "In our runs, under 1% of the halogen-rich crystals that began from a measured structure were metals without moments. So the real crystal may distort, split its valences or take moments, and have a gap, though HSE06 seldom opened one in such a metal's own structure."]}, "run_times": {"this_property": ["Our DFT code, r²SCAN+rVV10 single point with Bader charges (12 atoms, 252 k-points): 29 s on 16 vCPUs (Intel Xeon)."]}}